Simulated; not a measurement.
{"formula": "NaFe3V3O12", "space_group": "P1", "property": "orbital make-up of the electronic states", "method": {"name": "r²SCAN+U (U = 2.5 eV on Fe and 1 eV on V), with Löwdin's projections of the states", "program": "our DFT code", "known_error": "In our tests on eleven compounds of Cr to Ni, VASP's U, which acts on other orbitals than our DFT code's, gave the d states 1 to 9 points more of the valence edge, in one made the lowest empty state another band's, and moved the d states' centre up by up to 0.4 eV and the anion's p down by up to 0.6 in the five where those were compared, while another choice of orbitals often changes a share by 10 to 60% of itself."}, "notes": ["Our DFT code projects the states on free atoms' orbitals, made orthogonal by Löwdin's method, and our own script averages over energy, so counts and shares are approximate.", "A shell's centre is the mean energy of the middle 80% of its filled states, over all its element's atoms, and its marks are the means around their 10% and 90% points. Its count includes its share of the bonds, so a formally empty shell has one too.", "What a shell has below the lowest energy that is counted, as in the 2s bands of N, O and F, is left out, so its count can be short.", "Energies are from the valence-band top, and states are counted down to −12 eV. A shell may have gaps between its marks, so its centre is a mean and needn't be a level. Weight in a distant band can pull a mark far out, and the centre too.", "The U lowers the filled states of the shell that it acts on and raises the empty ones, so these figures depend on its size.", "The shares of the highest filled and the lowest empty state are means over any states that are degenerate with them. Those within 0.3 eV can differ, since a flatter band nearby can outweigh that state.", "The rest of the states lies in shells that aren't named, such as most elements' outer s, or in no orbital, as between the atoms. Most metals' empty p shells aren't projected on, so their neighbours' counts and shares take in part of that weight.", "The remaining notes are on the crystal's structure and ground state.", "In our tests on oxides, the gap in r²SCAN with a U missed measured ones by 0.5 eV on average, and was about as often too wide as too narrow.", "r²SCAN+U can choose the wrong magnetic order, or give one to a crystal that really has none."], "caution": "The crystal's structure or ground state is in some doubt; see the notes after the results.", "structure": {"cell": {"a": 6.787, "b": 8.186, "c": 9.853, "alpha": 105.84, "beta": 104.81, "gamma": 101.88}, "sites": [["Na", "1a", -0.0124, -0.0035, -0.0015], ["Na", "1a", 0.4568, 0.9573, 0.9029], ["Fe", "1a", 0.1317, 0.5301, 0.8389], ["Fe", "1a", 0.2375, 0.2064, 0.6532], ["Fe", "1a", 0.4727, 0.2663, 0.4294], ["Fe", "1a", 0.5611, 0.6828, 0.4669], ["Fe", "1a", 0.7846, 0.743, 0.2422], ["Fe", "1a", 0.8919, 0.421, 0.0504], ["V", "1a", 0.1131, 0.7642, 0.5738], ["V", "1a", 0.2806, 0.8103, 0.1868], ["V", "1a", 0.3968, 0.3813, 0.115], ["V", "1a", 0.622, 0.5612, 0.7785], ["V", "1a", 0.7436, 0.1423, 0.7115], ["V", "1a", 0.9211, 0.1941, 0.3201], ["O", "1a", 0.0291, 0.6882, 0.1844], ["O", "1a", 0.0955, 0.6525, 0.6919], ["O", "1a", 0.1695, 0.2409, 0.4613], ["O", "1a", 0.1816, 0.4471, 0.0316], ["O", "1a", 0.2164, 0.9897, 0.685], ["O", "1a", 0.2571, 0.7883, 0.0089], ["O", "1a", 0.2806, 0.71, 0.4872], ["O", "1a", 0.3185, 0.0265, 0.2768], ["O", "1a", 0.3368, 0.1696, 0.0267], ["O", "1a", 0.3884, 0.4436, 0.7965], ["O", "1a", 0.4273, 0.4109, 0.3005], ["O", "1a", 0.5027, 0.7491, 0.2685], ["O", "1a", 0.5227, 0.1979, 0.6128], ["O", "1a", 0.5915, 0.5204, 0.5896], ["O", "1a", 0.6455, 0.4919, 0.1041], ["O", "1a", 0.6659, 0.7727, 0.8659], ["O", "1a", 0.7042, 0.9301, 0.6309], ["O", "1a", 0.7414, 0.2443, 0.4002], ["O", "1a", 0.7582, 0.1739, 0.8957], ["O", "1a", 0.839, 0.971, 0.2165], ["O", "1a", 0.8324, 0.4977, 0.8695], ["O", "1a", 0.8653, 0.7263, 0.4353], ["O", "1a", 0.9477, 0.3033, 0.2003], ["O", "1a", 0.9877, 0.2522, 0.7038]], "relaxed_in": "r²SCAN+U (U = 2.5 eV on Fe and 1 eV on V)", "starting_structure": "a measured one from the Crystallography Open Database"}, "values": {"filled_shells": {"Fe 3d": {"electrons_per_atom": 5.8, "centre_eV": -6.18, "lower_mark_eV": -8.4, "upper_mark_eV": -1.8}, "V 3d": {"electrons_per_atom": 2.9, "centre_eV": -5.09, "lower_mark_eV": -6.6, "upper_mark_eV": -3.3}, "O 2p": {"electrons_per_atom": 4.9, "centre_eV": -4.3, "lower_mark_eV": -6.5, "upper_mark_eV": -2.5}}, "shares_within_0.3_eV_of_the_valence_band_top_percent": {"Fe 3d": 86, "O 2p": 7, "V 3d": 6, "the rest": 1}, "shares_within_0.3_eV_of_the_conduction_band_bottom_percent": {"Fe 3d": 74, "V 3d": 17, "O 2p": 7, "the rest": 2}, "shares_of_the_highest_filled_state_percent": {"Fe 3d": 85, "O 2p": 8, "V 3d": 6, "the rest": 1}, "shares_of_the_lowest_empty_state_percent": {"Fe 3d": 74, "V 3d": 21, "O 2p": 4, "the rest": 2}}, "ground_state": {"method": "r²SCAN+U", "program": "our DFT code", "energy_above_hull_meV_per_atom": 13, "magnetic_order": "ferrimagnetic", "kind_of_order_is_decided_in_this_method": false}, "notes_on_the_results": {"notes": ["The remaining notes are on the crystal's structure and ground state.", "Started from a learned potential's guess instead, DFT relaxes the crystal into another form, with space group P1 and 12.67 Å³ per atom, which is 9 meV per atom lower, and which the energy above the hull doesn't count.", "The electrons with a U may settle in several states, and this is the lowest that a search found in this cell."]}, "run_times": {"this_property": ["Our DFT code, r²SCAN+U single point with density of states (38 atoms, 80 k-points, 504-point k-mesh for the density of states, spin-polarised): 16 min on 16 vCPUs (AMD EPYC)."]}}